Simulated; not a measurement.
{"formula": "CsK2Sb", "space_group": "Fm-3m", "property": "point defect", "of": {"defect": "Cs vacancy"}, "method": {"name": "r²SCAN+rVV10 supercell at one k-point, searched from several starting structures in PBEsol, corrected for its size, and set against HSE06's band edges", "program": "VASP 6.6.1, with our DFT code for the band edges and the permittivity, and pydefect 0.10.1 for the correction"}, "notes": ["Charges from +1 to −1 were calculated, in a supercell of 48 atoms whose images lie 12.1 Å apart. There, at one mean-value k-point, away from Γ, VASP relaxed five defect structures with PBEsol, and then, with r²SCAN+rVV10, the best at each charge that the defect held. A relaxation stops, often at its first step in the second functional, once it is predicted to gain under 4 meV more in the first or 8 meV in the second, and that gain is counted. One that runs out of steps may have up to 50 meV left. The size correction (after Kumagai and Oba) uses a static permittivity of 13.3.", "The remaining notes are on the crystal's structure and ground state.", "The gap in r²SCAN+rVV10 is typically 20 to 30% too narrow, by our tests.", "With spin–orbit coupling a gap in r²SCAN+rVV10 is usually too narrow, so it needn't be nearer the real one than the gap without."], "caution": "Some of these results are doubtful; see the notes after them.", "values": {"host_band_gap_eV": 1.77, "stable_charges": [0, -1], "further_charges_may_be_stable": true, "transition_levels": [{"charges": "0/-1", "above_valence_band_eV": null, "below_conduction_band_eV": null}], "formation_energy_with_fermi_level_at_valence_band_top_eV": {"0": null, "-1": 0.49}, "formation_energy_with_fermi_level_in_mid_gap_eV": -0.39, "growth_for_these_energies": {"favours_the_defect": "most", "chemical_potentials_from_elements_at_0_K_eV": {"Cs": -0.7}, "in_equilibrium_with": ["solid K₂Sb (structure by analogy)"]}, "opposite_growth": {"chemical_potentials_from_elements_at_0_K_eV": {"Cs": 0.0}, "in_equilibrium_with": ["elemental Cs"], "adds_to_formation_energy_eV": 0.7}}, "structure": {"cell": {"a": 8.547}, "sites": [["Cs", "4a", 0, 0, 0], ["K", "8c", 0.25, 0.25, 0.25], ["Sb", "4b", 0.5, 0.5, 0.5]], "relaxed_in": "r²SCAN+rVV10", "starting_structure": "a calculated one from the Materials Project"}, "ground_state": {"method": "r²SCAN+rVV10", "program": "our DFT code", "energy_above_hull_meV_per_atom": 0, "magnetic_order": "none"}, "notes_on_the_results": {"notes": ["Aligned by the mean electrostatic potential, HSE06's valence-band top lies 0.20 eV below r²SCAN+rVV10's, and its conduction-band bottom 0.12 eV below r²SCAN+rVV10's, whose gap is 1.69 eV with the supercell's settings. These values leave out spin–orbit coupling, which narrows the ground state's gap by 0.15 eV. Unless it is said below, a deep level stays put while those edges move, so its depth changes by that edge's shift.", "The level (0/−1) isn't settled: at a charge of 0, no state was found that holds its hole, but with a calculated band mass of 2.4 free-electron masses that would be bound too tightly for a hydrogen-like model. It isn't known whether the defect can turn positive.", "At a charge of −1, its 8 nearest K (at first 3.70 Å away) move about 0.3 Å inwards, and its 6 nearest Sb (at first 4.27 Å away) move about 0.1 Å outwards.", "These further numbers aren't settled. With a calculated band mass of 2.4 free-electron masses, a hydrogen-like model would bind the hole at a charge of 0 by roughly 0.18 eV, though it doesn't hold for so tight an orbit.", "These numbers aren't settled, and are only for information. With the Fermi level at the valence-band top, the formation energy came out at 0.31 eV or less at a charge of 0. A bound isn't a run's energy, but that of the next charge with a weakly bound carrier added.", "With the Fermi level less than 1.28 eV below the conduction-band bottom its energy is below zero, so it would form until it had pushed the Fermi level back."], "on_the_method": {"known_error": "This sort of defect wasn't checked systematically, but donors' levels deeper than 0.1 eV were 0.4 eV from measured ones on average, and anion vacancies' 0.6 eV; formation energies were 0.5 eV off for Schottky and Frenkel pairs, nearly all in halides, and a like calculation of neutral oxygen vacancies was 0.8 eV off."}}, "run_times": {"this_property": ["Our DFT code, r²SCAN single point, 2 runs (4 atoms): 3 s (4×4×4 k-mesh) and 3 s (6×6×6 k-mesh) on 4 vCPUs (AMD EPYC).", "Our DFT code, r²SCAN single point with band energies, 2 runs (4 atoms, 4×4×4 k-mesh): 3 s (bands at 11 k-points) and 4 s (bands at 32 k-points) on 4 vCPUs (AMD EPYC).", "Our DFT code, HSE06 single point with band energies (4 atoms, 4×4×4 k-mesh, bands at 1 k-point): 14 s on 16 vCPUs (AMD EPYC).", "Our DFT code, r²SCAN single point with band energies (4 atoms, 5×5×5 k-mesh, bands at 4 k-points): 5 s on 4 vCPUs (AMD EPYC).", "Our DFT code, r²SCAN DFPT Γ-point phonons, permittivity and Born charges with their ground state (4 atoms, 5×5×5 k-mesh, further k-points of its own for the field's response): 35 s on 4 vCPUs (AMD EPYC).", "pydefect, finite-size charge corrections, 5 runs: 2 s each on 4 vCPUs (Intel Xeon), summing to 10 s.", "Its runs, timed or not, include those on the perfect crystal, and any on an element, but not those behind its hull of competing phases."]}}